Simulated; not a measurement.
{"formula": "AgGaTe2", "space_group": "I-42d", "property": "point defect", "of": {"defect": "interstitial Ga"}, "method": {"name": "r²SCAN+rVV10 supercell at one k-point, searched from several starting structures in PBEsol, corrected for its size, and set against HSE06's band edges, with the energies of the states that are stable or nearly so from a larger supercell of 96 atoms", "program": "VASP 6.6.1, with our DFT code for the band edges and the permittivity, and pydefect 0.10.1 for the correction", "known_error": "This sort of defect wasn't checked systematically, but donors' levels deeper than 0.1 eV were 0.4 eV from measured ones on average, and anion vacancies' 0.6 eV; formation energies were 0.5 eV off for Schottky and Frenkel pairs, nearly all in halides, and a like calculation of neutral oxygen vacancies was 0.8 eV off; those tests had no larger supercell."}, "notes": ["Charges from +3 to −1 were calculated, in a supercell of 48 atoms whose images lie 11.7 Å apart. There, at one mean-value k-point, away from Γ, VASP relaxed 19 defect structures with PBEsol, and then, with r²SCAN+rVV10, the best at each charge that the defect held. A relaxation stops, often at its first step in the second functional, once it is predicted to gain under 4 meV more in the first or 8 meV in the second, and that gain is counted. One that runs out of steps may have up to 50 meV left. The size correction (after Kumagai and Oba) uses a static permittivity of 11.9 to 12.3 by axis.", "The remaining notes are on the crystal's structure and ground state.", "r²SCAN+rVV10 puts Cu's and Ag's filled d levels too high, so such a compound's gap is typically 0.6 to 1.1 eV too narrow, and can close.", "With spin–orbit coupling a gap in r²SCAN+rVV10 is usually too narrow, so it needn't be nearer the real one than the gap without."], "caution": "Some of these results are doubtful; see the notes after them.", "values": {"host_band_gap_eV": 1.24, "stable_charges": [1, 0], "transition_levels": [{"charges": "+1/0", "above_valence_band_eV": 1.24, "below_conduction_band_eV": 0.01, "kind": "shallow donor"}], "formation_energy_with_fermi_level_at_valence_band_top_eV": {"+2": 1.58, "+1": 1.14, "0": 2.37, "-1": 3.85}, "formation_energy_with_fermi_level_in_mid_gap_eV": 1.76, "growth_for_these_energies": {"favours_the_defect": "most", "chemical_potentials_from_elements_at_0_K_eV": {"Ga": -0.46}, "in_equilibrium_with": ["elemental Ag", "solid GaTe from the Materials Project"]}, "opposite_growth": {"chemical_potentials_from_elements_at_0_K_eV": {"Ga": -1.08}, "in_equilibrium_with": ["elemental Te", "solid Ag₂Te from the Materials Project"], "adds_to_formation_energy_eV": 0.62}}, "structure": {"cell": {"a": 6.327, "c": 12.049}, "sites": [["Ag", "4a", 0, 0, 0], ["Ga", "4b", 0, 0, 0.5], ["Te", "8d", 0.2685, 0.25, 0.125]], "relaxed_in": "r²SCAN+rVV10", "starting_structure": "a measured one from the Crystallography Open Database"}, "ground_state": {"method": "r²SCAN+rVV10", "program": "our DFT code", "energy_above_hull_meV_per_atom": 0, "magnetic_order": "none"}, "notes_on_the_results": {"notes": ["Aligned by the mean electrostatic potential, HSE06's valence-band top lies 0.27 eV below r²SCAN+rVV10's, and its conduction-band bottom 0.22 eV above r²SCAN+rVV10's, whose gap is 0.76 eV with the supercell's settings. These values leave out spin–orbit coupling, which narrows the ground state's gap by 0.18 eV. Unless it is said below, a deep level stays put while those edges move, so its depth changes by that edge's shift.", "With r²SCAN+rVV10, VASP also relaxed the states that are stable or nearly so in a larger supercell, of 96 atoms whose images lie 14.7 Å apart, and corrected them likewise. That changed their energies by +0.02 eV at +1, −0.02 eV at 0 and −0.01 eV at −1. The results include those changes, while the structures and any other state's energy are the first cell's. Counting from the valence-band top, the first cell alone gave (+1/0) shallow, under 0.01 eV from the conduction-band bottom by a hydrogen-like model.", "The level (+1/0) is shallow: no deeper state of its electron was found by a search that began in PBEsol, and a hydrogen-like model with a calculated band mass of 0.1 free-electron masses binds it by under 0.01 eV. No negative state was found to be stable in the gap (though the crossing (+1/−1) lies only 0.11 eV inside the conduction band).", "At a charge of +1, it has 2 Ag at 2.69 Å, 2 Ga at 2.90 Å and 5 Te at 3.10 to 3.22 Å.", "At a charge of −1 it or the atoms near it can rearrange, but the best such structure that was found misses being stable by 0.23 eV where it comes nearest: it has 1 Ga at 2.49 Å and 2 Ag at 2.62 to 2.71 Å.", "From its element at 0 K, whatever else that would form, it costs 0.46 eV less.", "With the Fermi level at the valence-band top, the formation energy is 2.25 eV at a charge of +3. By these runs that charge is never stable, and in a larger cell the defect may not keep it.", "At a charge of +2, where it isn't stable, the last carriers may be the band's own, which only so small a cell holds near the defect. Only its likeliest places were calculated, so a lower one may have been missed. Only the nearest neighbours are listed, so longer bonds may be left out.", "The remaining notes are on the crystal's structure and ground state.", "Learned potentials relaxed some other structures of this formula and put them higher, and DFT didn't calculate them, so one may still be lower."]}, "run_times": {"this_property": ["Our DFT code, r²SCAN single point, 2 runs (8 atoms): 6 s (36 k-points) and 11 s (147 k-points) on 4 vCPUs (AMD EPYC).", "Our DFT code, r²SCAN single point with band energies, 3 runs (8 atoms): from 11 s (5×5×5 k-mesh, bands at 3 k-points) to 21 s (5×5×5 k-mesh, bands at 61 k-points) on 4 vCPUs, summing to 43 s.", "Our DFT code, HSE06 single point with band energies (8 atoms, 75 k-points, bands at 1 k-point): 46 s on 16 vCPUs (Intel Xeon 6975P-C).", "Our DFT code, HSE06 single point (8 atoms, 75 k-points): 53 s on 16 vCPUs (Intel Xeon).", "Our DFT code, r²SCAN DFPT Γ-point phonons, permittivity and Born charges with their ground state (8 atoms, 147 k-points, further k-points of its own for the field's response): 2.3 min on 16 vCPUs (AMD EPYC).", "pydefect, finite-size charge corrections, 27 runs: 2 to 3 s each on 4 vCPUs, summing to 64 s.", "Its runs, timed or not, include those on the perfect crystal, and any on an element, but not those behind its hull of competing phases."]}}